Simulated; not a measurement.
{"material": "amorphous CaMgO₂ on monolayer MoS₂", "family": "amorphous insulators on monolayer channels", "design": {"channel": "MoS2", "host": "Ca", "guest": "Mg", "share": 0.5, "nitrogen": 0}, "what": "one periodic stack of amorphous CaMgO₂ and monolayer MoS₂, with two interfaces", "formula": "Ca33Mg33Mo12H8O70S24", "method": "A stack is periodic, with one perfect trigonal prismatic sheet of 12 formula units between the two faces of a film of the insulator. The film was melted and quenched alone by the learned potential PET-MAD, with every mass set to 25 u, and four hydrogens on each face, which extra anions balance (two H₂O in an oxide). Restraints kept it within 21 Å, the anions apart, and each hydrogen on an anion near its face. That potential, with D3's dispersion, laid the sheet on the film and set the stack's height. Then r²SCAN+rVV10 relaxed its atoms for up to about eight steps at Γ, and r²SCAN at one other k-point lined up the sheet and the film's middle by the potentials at their atoms. The insulator's edges are medians over 6 cells of the glass alone, which PET-MAD quenched and r²SCAN relaxed. They are from PBE0 with 1/ε∞ of exact exchange, in one snapshot of PET-MAD's zero-point and 300 K vibrations. The sheet is cut from the 2H crystal, as r²SCAN+rVV10 relaxes that. Its edges are the free sheet's in HSE06, each moved as spin–orbit coupling moves r²SCAN's. The code is our DFT code, but for the crystal, the spin–orbit shifts and the glass's ε∞, which are VASP's.", "check_against_measurements": {"summary": "This method failed its check, against 20 barriers for holes by photoemission on MoS₂ and WS₂ of one or more layers. A change of insulator was 1.31 eV off (root mean square), where 0.5 was allowed and predicting no change gives 1.28. The values were 1.0 eV off, and the worst, one each of TiO₂ and ZnO, 2.5 eV. Three changes of channel on silica were 0.95 eV off, against 0.57. Six conduction edges by internal photoemission were from 0.4 eV too low to 1.4 eV too high. These figures are from before hydrogen was tethered to the anions in the melt. The channel's gap, which the barrier for electrons subtracts, is unchecked, as are the density, the permittivity and the bonds.", "properties": {}}, "caveats": ["The barriers rest on the dipoles of the film's faces, which the potential and the assumed amount of hydrogen set, and the standard errors leave that out. The potential feels no long-range field, and nothing keeps a film unpolarised. So a stack's barriers are for the film's middle, between faces whose own can differ by 2 eV. An insulator that is grown on a sheet may meet it quite differently, and its screening of the sheet's gap isn't included.", "A stack has a gap if r²SCAN gives it over 0.3 eV at its one k-point. The others are averaged in, and the mean is unsound if they are the majority.", "By our own rule, a cell is partly crystallised if its cations' strongest Bragg peak is over half a perfect crystal's. Glassy ones have 0.15 to 0.4 of it, and some lie between.", "The hybrid's gaps of these glasses can miss those of real films by about 2 eV either way. Silica's is 9.9 eV against a measured 8.9 (Afanas'ev and Stesmans, 2000).", "The quick quench leaves defects in some films, such as molecules of water, or silicon with under four anions."], "this_stack": {"electron_barrier_ev": 3.455, "hole_barrier_ev": -0.267, "r2scan_gap_at_one_k_point_ev": 0.182}, "mean_of_all_stacks": {"electron_barrier_ev": 3.368, "hole_barrier_ev": -0.182, "percent_with_a_gap": 50.0}, "partly_crystallised": false, "strongest_bragg_peak_of_the_cations": 0.323, "closest_pair_across_without_hydrogen": {"atoms": "S–O", "angstrom": 2.99}, "hydrogens_on_no_anion": 0, "oxygens_with_two_or_more_hydrogens": 0, "quench_ps": 15.3, "structure_from_learned_potential": {"lattice_angstrom": [[11.0, 0.0, 0.0], [-5.5, 9.526, 0.0], [0.0, 0.0, 26.076]], "sites_fractional": [["Mo", 0.1658, 0.6794, 0.0534], ["S", 0.832, 0.3457, 0.9931], ["S", 0.8329, 0.3452, 0.1117], ["Mo", 0.332, 0.0143, 0.053], ["S", 0.9985, 0.68, 0.994], ["S", 0.9984, 0.6787, 0.113], ["Mo", 0.1666, 0.1801, 0.0528], ["S", 0.8313, 0.8455, 0.9955], ["S", 0.8329, 0.8467, 0.1138], ["Mo", 0.3322, 0.5122, 0.0536], ["S", 0.9997, 0.1792, 0.9939], ["S", 0.0025, 0.1825, 0.1122], ["Mo", 0.497, 0.8446, 0.0544], ["S", 0.1672, 0.5137, 0.9935], ["S", 0.1652, 0.5123, 0.1127], ["Mo", 0.498, 0.3464, 0.0532], ["S", 0.1643, 0.0121, 0.9937], ["S", 0.166, 0.0149, 0.1127], ["Mo", 0.6652, 0.679, 0.0546], ["S", 0.3327, 0.3468, 0.9933], ["S", 0.3318, 0.3454, 0.113], ["Mo", 0.8323, 0.013, 0.0541], ["S", 0.4999, 0.6799, 0.9948], ["S", 0.4977, 0.6786, 0.1141], ["Mo", 0.6637, 0.1796, 0.0531], ["S", 0.3326, 0.8464, 0.9938], ["S", 0.3314, 0.8489, 0.1126], ["Mo", 0.8314, 0.5124, 0.0532], ["S", 0.4979, 0.1801, 0.9933], ["S", 0.4984, 0.181, 0.1127], ["Mo", 0.999, 0.8467, 0.054], ["S", 0.6652, 0.5142, 0.994], ["S", 0.6647, 0.5113, 0.1133], ["Mo", 0.0007, 0.3471, 0.0526], ["S", 0.6617, 0.0102, 0.9954], ["S", 0.6636, 0.0139, 0.113], ["Ca", 0.7815, 0.0825, 0.4226], ["O", 0.1526, 0.8134, 0.7688], ["Ca", 0.0297, 0.0168, 0.2236], ["O", 0.6187, 0.6722, 0.4729], ["Mg", 0.764, 0.0869, 0.5521], ["Ca", 0.241, 0.2246, 0.7787], ["Ca", 0.062, 0.1286, 0.3691], ["O", 0.7166, 0.1883, 0.7746], ["Mg", 0.091, 0.9068, 0.4268], ["Mg", 0.6748, 0.8743, 0.3428], ["Ca", 0.4642, 0.5912, 0.3976], ["O", 0.4681, 0.667, 0.5973], ["Mg", 0.8003, 0.7995, 0.4429], ["Mg", 0.4455, 0.8149, 0.5683], ["O", 0.0716, 0.552, 0.3008], ["Mg", 0.1352, 0.4361, 0.4092], ["O", 0.5121, 0.0825, 0.4168], ["O", 0.8456, 0.8355, 0.8713], ["Mg", 0.5981, 0.4966, 0.4913], ["Mg", 0.6256, 0.9763, 0.7621], ["Ca", 0.9444, 0.7217, 0.8217], ["Mg", 0.239, 0.6698, 0.4711], ["O", 0.031, 0.3403, 0.698], ["Mg", 0.2181, 0.0041, 0.3051], ["Mg", 0.9637, 0.426, 0.6487], ["Ca", 0.0689, 0.5689, 0.749], ["Mg", 0.9326, 0.0436, 0.8461], ["O", 0.8785, 0.7548, 0.7307], ["O", 0.8575, 0.6643, 0.4024], ["O", 0.7652, 0.001, 0.6988], ["O", 0.7578, 0.0968, 0.3259], ["Mg", 0.3815, 0.865, 0.3994], ["O", 0.5773, 0.743, 0.7464], ["Mg", 0.373, 0.2404, 0.5664], ["Ca", 0.2665, 0.4792, 0.6829], ["Ca", 0.8588, 0.2951, 0.8469], ["Ca", 0.0137, 0.0753, 0.5025], ["O", 0.7646, 0.9473, 0.4918], ["O", 0.3363, 0.8855, 0.3232], ["Mg", 0.8762, 0.7928, 0.344], ["Ca", 0.3216, 0.6753, 0.3037], ["Mg", 0.2307, 0.4579, 0.8363], ["O", 0.4715, 0.446, 0.2623], ["O", 0.767, 0.9684, 0.803], ["O", 0.0196, 0.2392, 0.4432], ["O", 0.5291, 0.4098, 0.4242], ["O", 0.3002, 0.8483, 0.6015], ["Mg", 0.5448, 0.5428, 0.6134], ["Mg", 0.786, 0.8649, 0.7445], ["O", 0.2476, 0.4992, 0.4866], ["Mg", 0.355, 0.9217, 0.2433], ["O", 0.657, 0.6703, 0.3425], ["O", 0.5458, 0.0858, 0.2431], ["O", 0.1552, 0.4674, 0.6036], ["Ca", 0.9957, 0.386, 0.5123], ["O", 0.2615, 0.3714, 0.3724], ["O", 0.3203, 0.4528, 0.7704], ["Ca", 0.2626, 0.8494, 0.6887], ["O", 0.7286, 0.1805, 0.4926], ["O", 0.7849, 0.4098, 0.6822], ["Ca", 0.8753, 0.3441, 0.301], ["O", 0.1847, 0.1023, 0.4404], ["Ca", 0.2016, 0.8838, 0.5252], ["O", 0.8403, 0.0493, 0.2155], ["O", 0.899, 0.0299, 0.5795], ["O", 0.9814, 0.4759, 0.4306], ["O", 0.594, 0.9947, 0.5943], ["O", 0.745, 0.4577, 0.5068], ["O", 0.7463, 0.6223, 0.6137], ["Mg", 0.6738, 0.0111, 0.2538], ["O", 0.0551, 0.2702, 0.8329], ["Ca", 0.7052, 0.1543, 0.6661], ["O", 0.0782, 0.8957, 0.3543], ["O", 0.2745, 0.6429, 0.3935], ["Mg", 0.7249, 0.3632, 0.7548], ["Ca", 0.5409, 0.5241, 0.7507], ["Ca", 0.7889, 0.8072, 0.5582], ["O", 0.886, 0.7798, 0.2659], ["Mg", 0.5212, 0.0599, 0.4897], ["O", 0.5658, 0.8165, 0.2774], ["Ca", 0.5504, 0.0975, 0.3317], ["Ca", 0.5403, 0.8197, 0.6698], ["Ca", 0.2748, 0.3214, 0.4658], ["O", 0.2636, 0.0847, 0.7146], ["O", 0.8012, 0.0854, 0.8925], ["O", 0.4987, 0.9956, 0.7039], ["Ca", 0.039, 0.2172, 0.6191], ["O", 0.47, 0.4363, 0.5484], ["Ca", 0.7131, 0.395, 0.5882], ["O", 0.1434, 0.8421, 0.8734], ["Ca", 0.9246, 0.1685, 0.7532], ["O", 0.852, 0.9321, 0.3855], ["Mg", 0.1575, 0.6483, 0.6001], ["Mg", 0.4493, 0.0462, 0.5988], ["O", 0.7026, 0.3579, 0.3422], ["O", 0.1043, 0.6391, 0.5297], ["Ca", 0.4464, 0.0762, 0.7726], ["O", 0.9675, 0.8474, 0.4932], ["Mg", 0.6781, 0.5134, 0.3688], ["O", 0.2817, 0.7239, 0.2209], ["O", 0.3096, 0.6842, 0.7068], ["Mg", 0.3153, 0.312, 0.3039], ["O", 0.4978, 0.2287, 0.622], ["O", 0.4341, 0.5944, 0.8652], ["O", 0.1967, 0.8153, 0.4413], ["Mg", 0.8589, 0.6247, 0.673], ["Mg", 0.5742, 0.8183, 0.4717], ["Ca", 0.3923, 0.1887, 0.4014], ["O", 0.1371, 0.1427, 0.2882], ["O", 0.1967, 0.2463, 0.5538], ["Ca", 0.9395, 0.6291, 0.4781], ["Mg", 0.0784, 0.926, 0.7391], ["Ca", 0.6336, 0.6641, 0.256], ["O", 0.4586, 0.8861, 0.8124], ["O", 0.3937, 0.1825, 0.3178], ["O", 0.1613, 0.9001, 0.2394], ["O", 0.5188, 0.306, 0.7586], ["Ca", 0.5684, 0.3108, 0.2574], ["O", 0.3942, 0.0936, 0.5318], ["Mg", 0.2561, 0.7962, 0.8297], ["Ca", 0.7317, 0.3364, 0.4349], ["Ca", 0.0751, 0.6715, 0.3698], ["O", 0.4239, 0.8429, 0.4972], ["Ca", 0.0452, 0.6532, 0.232], ["O", 0.8709, 0.4907, 0.8031], ["O", 0.0294, 0.0369, 0.7803], ["O", 0.2057, 0.6078, 0.8159], ["O", 0.555, 0.8472, 0.4002], ["O", 0.041, 0.6347, 0.6583], ["Mg", 0.3863, 0.6812, 0.775], ["Mg", 0.4343, 0.2566, 0.6869], ["O", 0.8583, 0.2818, 0.5948], ["Mg", 0.3066, 0.4789, 0.5576], ["Ca", 0.6218, 0.851, 0.8649], ["O", 0.443, 0.4354, 0.6727], ["O", 0.8149, 0.4363, 0.2311], ["H", 0.8324, 0.0682, 0.1802], ["H", 0.8075, 0.3973, 0.1974], ["H", 0.9887, 0.8184, 0.263], ["H", 0.3311, 0.7014, 0.1959], ["H", 0.4668, 0.5602, 0.8927], ["H", 0.864, 0.8197, 0.906], ["H", 0.1477, 0.8508, 0.9099], ["H", 0.8247, 0.1026, 0.9281]]}, "structure_after_r2scan": {"lattice_angstrom": [[11.0, 0.0, 0.0], [-5.5, 9.526, 0.0], [0.0, 0.0, 26.076]], "sites_fractional": [["Mo", 0.1454, 0.7388, 0.0547], ["S", 0.8095, 0.4038, 0.9934], ["S", 0.8119, 0.4045, 0.1122], ["Mo", 0.3118, 0.0713, 0.0553], ["S", 0.9782, 0.7387, 0.9949], ["S", 0.977, 0.7365, 0.1147], ["Mo", 0.1461, 0.2392, 0.0542], ["S", 0.8115, 0.9042, 0.9949], ["S", 0.8102, 0.9039, 0.1143], ["Mo", 0.3112, 0.5711, 0.0541], ["S", 0.9795, 0.2383, 0.9942], ["S", 0.9791, 0.2413, 0.1128], ["Mo", 0.4783, 0.9051, 0.0554], ["S", 0.1464, 0.5738, 0.9937], ["S", 0.1427, 0.5696, 0.1137], ["Mo", 0.4777, 0.4047, 0.0546], ["S", 0.1452, 0.0708, 0.9949], ["S", 0.1446, 0.0724, 0.1147], ["Mo", 0.6449, 0.7375, 0.0542], ["S", 0.312, 0.4051, 0.9942], ["S", 0.3116, 0.4053, 0.1146], ["Mo", 0.8109, 0.0712, 0.0544], ["S", 0.4785, 0.7393, 0.9946], ["S", 0.4786, 0.7369, 0.1143], ["Mo", 0.6437, 0.2368, 0.0542], ["S", 0.3129, 0.906, 0.9953], ["S", 0.3117, 0.9049, 0.1153], ["Mo", 0.8106, 0.5714, 0.0538], ["S", 0.4766, 0.2372, 0.9948], ["S", 0.4791, 0.2389, 0.1151], ["Mo", 0.9776, 0.9044, 0.0548], ["S", 0.6436, 0.5708, 0.9941], ["S", 0.6451, 0.5712, 0.1146], ["Mo", 0.9785, 0.4058, 0.0527], ["S", 0.6425, 0.0701, 0.995], ["S", 0.6458, 0.0721, 0.115], ["Ca", 0.7894, 0.0719, 0.4225], ["O", 0.1661, 0.807, 0.7723], ["Ca", 0.0255, 0.9998, 0.2253], ["O", 0.6221, 0.6587, 0.473], ["Mg", 0.7658, 0.0704, 0.5524], ["Ca", 0.2562, 0.214, 0.7732], ["Ca", 0.0646, 0.117, 0.3686], ["O", 0.73, 0.1754, 0.7759], ["Mg", 0.094, 0.89, 0.4237], ["Mg", 0.6791, 0.8623, 0.3416], ["Ca", 0.4639, 0.5748, 0.3989], ["O", 0.4681, 0.6466, 0.5994], ["Mg", 0.8052, 0.7859, 0.4428], ["Mg", 0.449, 0.7955, 0.5686], ["O", 0.0819, 0.5435, 0.2977], ["Mg", 0.1401, 0.4202, 0.4095], ["O", 0.5119, 0.0696, 0.4153], ["O", 0.8643, 0.8303, 0.8757], ["Mg", 0.6011, 0.4824, 0.4917], ["Mg", 0.6343, 0.9659, 0.7641], ["Ca", 0.9504, 0.7074, 0.8217], ["Mg", 0.2462, 0.6559, 0.4707], ["O", 0.0418, 0.3277, 0.6989], ["Mg", 0.2206, 0.9871, 0.3033], ["Mg", 0.9682, 0.4086, 0.6498], ["Ca", 0.0769, 0.5546, 0.7496], ["Mg", 0.9414, 0.0325, 0.8466], ["O", 0.8886, 0.7414, 0.7319], ["O", 0.8592, 0.6493, 0.4016], ["O", 0.7712, 0.9876, 0.7002], ["O", 0.765, 0.0893, 0.325], ["Mg", 0.3834, 0.8515, 0.3976], ["O", 0.5829, 0.7224, 0.7458], ["Mg", 0.376, 0.2229, 0.567], ["Ca", 0.2747, 0.4691, 0.6813], ["Ca", 0.8643, 0.2842, 0.8468], ["Ca", 0.0176, 0.0575, 0.5022], ["O", 0.7719, 0.9334, 0.4903], ["O", 0.344, 0.8748, 0.3199], ["Mg", 0.8766, 0.7761, 0.3428], ["Ca", 0.3279, 0.6648, 0.303], ["Mg", 0.2355, 0.4394, 0.8375], ["O", 0.4672, 0.4274, 0.2557], ["O", 0.7737, 0.9476, 0.8041], ["O", 0.0257, 0.2238, 0.4436], ["O", 0.5319, 0.396, 0.4247], ["O", 0.3028, 0.8296, 0.6008], ["Mg", 0.5479, 0.5241, 0.6139], ["Mg", 0.7893, 0.8468, 0.744], ["O", 0.2549, 0.4846, 0.4845], ["Mg", 0.3646, 0.9151, 0.2412], ["O", 0.6543, 0.6517, 0.3412], ["O", 0.5559, 0.0792, 0.2398], ["O", 0.1578, 0.4506, 0.6026], ["Ca", 0.9995, 0.3704, 0.5122], ["O", 0.2662, 0.3561, 0.3704], ["O", 0.3336, 0.4405, 0.7731], ["Ca", 0.2658, 0.8322, 0.688], ["O", 0.7278, 0.162, 0.4923], ["O", 0.7888, 0.3932, 0.683], ["Ca", 0.8813, 0.3369, 0.3054], ["O", 0.187, 0.0853, 0.4369], ["Ca", 0.2027, 0.8657, 0.5238], ["O", 0.8578, 0.0668, 0.2114], ["O", 0.9012, 0.0118, 0.5792], ["O", 0.9783, 0.4533, 0.4268], ["O", 0.5969, 0.9746, 0.5954], ["O", 0.7497, 0.4441, 0.5064], ["O", 0.7502, 0.6063, 0.6146], ["Mg", 0.6873, 0.0082, 0.2522], ["O", 0.0554, 0.2555, 0.8368], ["Ca", 0.707, 0.1378, 0.6661], ["O", 0.0788, 0.8696, 0.3506], ["O", 0.2772, 0.6279, 0.3916], ["Mg", 0.7283, 0.3448, 0.7557], ["Ca", 0.5495, 0.5061, 0.7477], ["Ca", 0.792, 0.7892, 0.5579], ["O", 0.881, 0.7716, 0.2632], ["Mg", 0.5201, 0.0428, 0.4881], ["O", 0.5802, 0.8114, 0.2732], ["Ca", 0.5554, 0.0849, 0.331], ["Ca", 0.5454, 0.807, 0.6707], ["Ca", 0.2772, 0.3015, 0.4664], ["O", 0.2689, 0.0626, 0.7119], ["O", 0.7949, 0.0692, 0.8938], ["O", 0.5037, 0.9787, 0.7055], ["Ca", 0.0426, 0.2015, 0.6183], ["O", 0.4738, 0.4189, 0.5488], ["Ca", 0.719, 0.3787, 0.5879], ["O", 0.138, 0.798, 0.8799], ["Ca", 0.9328, 0.1548, 0.7536], ["O", 0.8559, 0.917, 0.384], ["Mg", 0.1583, 0.6302, 0.5987], ["Mg", 0.4521, 0.0273, 0.5971], ["O", 0.7001, 0.3446, 0.3409], ["O", 0.106, 0.6201, 0.5281], ["Ca", 0.4382, 0.0492, 0.7723], ["O", 0.9722, 0.8305, 0.4921], ["Mg", 0.6801, 0.4999, 0.3702], ["O", 0.2964, 0.7201, 0.2162], ["O", 0.3134, 0.669, 0.7092], ["Mg", 0.3163, 0.2972, 0.3011], ["O", 0.5067, 0.2106, 0.6209], ["O", 0.4366, 0.584, 0.8715], ["O", 0.198, 0.797, 0.44], ["Mg", 0.8657, 0.6096, 0.6733], ["Mg", 0.5804, 0.8076, 0.4704], ["Ca", 0.3952, 0.1795, 0.398], ["O", 0.1377, 0.1249, 0.2877], ["O", 0.1995, 0.229, 0.5527], ["Ca", 0.9435, 0.6125, 0.476], ["Mg", 0.0854, 0.9125, 0.7403], ["Ca", 0.6328, 0.6462, 0.2562], ["O", 0.4657, 0.8693, 0.8149], ["O", 0.3972, 0.1683, 0.3144], ["O", 0.1673, 0.8892, 0.2348], ["O", 0.5199, 0.2837, 0.7588], ["Ca", 0.5748, 0.3, 0.258], ["O", 0.3942, 0.0757, 0.5311], ["Mg", 0.261, 0.7758, 0.8322], ["Ca", 0.7283, 0.3181, 0.4356], ["Ca", 0.0771, 0.6531, 0.369], ["O", 0.4281, 0.8272, 0.4973], ["Ca", 0.0585, 0.6414, 0.2295], ["O", 0.8742, 0.4776, 0.8036], ["O", 0.0441, 0.0297, 0.7816], ["O", 0.2107, 0.5889, 0.817], ["O", 0.5582, 0.8353, 0.3986], ["O", 0.0474, 0.6186, 0.6591], ["Mg", 0.3939, 0.6628, 0.7763], ["Mg", 0.442, 0.2345, 0.6858], ["O", 0.862, 0.2648, 0.5951], ["Mg", 0.3106, 0.4629, 0.557], ["Ca", 0.6267, 0.8358, 0.8653], ["O", 0.4419, 0.4098, 0.6722], ["O", 0.8265, 0.425, 0.2316], ["H", 0.891, 0.1565, 0.1951], ["H", 0.81, 0.3748, 0.1998], ["H", 0.98, 0.7969, 0.2619], ["H", 0.3636, 0.7022, 0.1994], ["H", 0.4853, 0.5367, 0.8832], ["H", 0.902, 0.8197, 0.9077], ["H", 0.1371, 0.7878, 0.9163], ["H", 0.8229, 0.0908, 0.929]]}, "definitions": "The barrier for holes is the channel's valence edge less the insulator's, and that for electrons is the insulator's conduction edge less the channel's. By our own rule, the glass's valence edge passes over one filled level for every 20 anions, which in oxides usually puts it 0.2 to 0.7 eV under the highest, and with nitrogen can put it further. Its conduction edge passes over up to as many empty levels that are spread over fewer than ten atoms.", "run_times": ["r²SCAN and HSE06 on the channel in our DFT code, 2 runs (3 to 12 atoms): 8 to 30 s each on 16 vCPUs (AMD EPYC, Intel Xeon).", "melt, quench and vibrations of the glass with PET-MAD, 6 runs (120 atoms): 2,224 to 3,639 s each on 4 vCPUs (AMD EPYC).", "r²SCAN relaxation of the glass in our DFT code, 6 runs (120 atoms): 100 to 439 s each on 16 vCPUs (AMD EPYC, Intel Xeon).", "levels of the glass in our DFT code, once with HSE06 and twice with dielectric-dependent PBE0, 6 runs (120 atoms): 294 to 620 s each on 16 vCPUs (AMD EPYC).", "melt and quench of the film with PET-MAD, 16 runs (144 atoms): 1,894 to 3,994 s each on 4 vCPUs (AMD EPYC).", "relaxation of the sheet on the film with PET-MAD and D3, 16 runs (180 atoms): 524 to 746 s each on 4 vCPUs (AMD EPYC).", "r²SCAN+rVV10 relaxation of the stack in our DFT code, 16 runs (180 atoms): 77 to 166 s each on 16 vCPUs (AMD EPYC)."]}